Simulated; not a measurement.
{"material": "amorphous Ge₂₂Se₆₃S₁₅", "family": "selector and phase-change alloys", "design": {"base": "Se", "second": "Ge", "second_percent": 22, "third": "S", "third_percent": 15, "fourth": null, "fourth_percent": 0}, "nominal_atomic_percent": {"Ge": 22.0, "S": 15.0, "Se": 63.0}, "method": "One cell of this glass, which learned potentials quenched from the melt and DFT then relaxed. One cell's values scatter about the glass's. The melts were cooled under a load, which was chosen to bring six trial glasses near their measured densities. So fast a quench leaves more disorder than a real glass has, and the composition may really crystallise or unmix. VASP then calculated the cells in r²SCAN+rVV10 at one k-point, without spin. A cell counts as relaxed if no force is over 0.15 eV/Å. A learned potential proposes how the ions follow a strain or a field, and directions in which it slides are pinned. That can leave one cell's modulus a fifth too high. The moduli are Voigt's averages, an upper bound. Neighbours are counted within 0.4 Å of the sum of their covalent radii but not across four-membered rings, and their means are over the atoms. The mean bond length averages each kind of bond's median. The formation energy is from the elements' crystals and molecules, whose runs had their own cutoff and k-meshes, with no correction. The electrons' responses are plain r²SCAN's. The spectrum is of independent electrons on a finer mesh, with the empty bands raised by HSE06's shift. Tauc's line is fitted where α is 100,000 to 400,000 per cm. The index is at 1550 nm, from that spectrum alone. The index leaves out the defects' absorption, below the Tauc gap or under 0.25 eV in r²SCAN. A nearly gapless cell's index can be a fifth from the others'.", "check_against_measurements": {"summary": "Against measurements on chalcogenide films and glasses, this method's mean error, and its root-mean-square error in a change, were: density 3% low and 4% (32 cases, and 1 with no value); Young's modulus 14% low and 20% (32 cases); index 7% high and 11% (18 cases); dielectric constant κ 4% high and 24% (8 cases, and 2 with no value); Tauc gap 22% low and 29% (27 cases). Over amorphous materials of all sorts, they were 1% high and 2% for 50 bond lengths, and 1% high and 13% for 53 coordination numbers. Between like materials the Tauc gap did no better than predicting no change. There were too few cases to judge dielectric constant κ. No formation energy or thermal conductivity was compared.", "properties": {"density": {"bar": "met", "least_change_taken_as_resolved": "10%"}, "Young's modulus": {"bar": "missed, with an error in a change of 20%, against a bar of 13% and 44% for predicting no change", "least_change_taken_as_resolved": "22%"}, "refractive index": {"bar": "missed, with an error in a change of 11%, against a bar of 3.5% and 22% for predicting no change", "least_change_taken_as_resolved": "13%"}, "mean bond length": {"bar": "missed, with an error in a change of 2.7% among films, against a bar of 2% and 22% for predicting no change", "least_change_taken_as_resolved": "4%"}, "mean coordination number": {"bar": "missed, with an error in a change of 13% (15% among films), against a bar of 10% and 69% for predicting no change", "least_change_taken_as_resolved": "17%"}}, "failed": {"Tauc gap, between like materials": "an error in a change of 29%, against a bar of 9% and 24% for predicting no change"}}, "atoms_in_the_cell": {"Ge": 22, "S": 15, "Se": 63}, "density_g_per_cm3": 3.93, "youngs_modulus_gpa": 13.447, "mean_coordination": 2.44, "mean_bond_length_angstrom": 2.342, "formation_energy_ev_per_atom": -0.128, "bulk_modulus_gpa": 11.379, "shear_modulus_gpa": 5.16, "failures": [], "structure_from_the_learned_potential": {"cubic_cell_side_angstrom": 14.316, "positions_angstrom": {"Ge": [[2.078, 4.762, 3.136], [9.57, 6.468, 6.712], [2.943, 2.159, 8.428], [0.052, 9.367, 0.831], [13.529, 5.07, 10.461], [11.5, 3.853, 1.358], [0.85, 2.01, 3.515], [5.716, 13.972, 1.386], [5.616, 6.814, 1.695], [4.542, 8.569, 8.041], [2.722, 10.622, 6.698], [10.162, 5.424, 3.979], [8.547, 14.075, 8.759], [6.171, 1.664, 7.203], [13.556, 1.409, 0.083], [11.409, 9.502, 6.089], [6.291, 5.337, 7.873], [13.178, 9.331, 3.623], [3.166, 12.691, 13.785], [7.231, 8.084, 13.741], [14.313, 2.62, 7.884], [10.56, 3.891, 12.326]], "S": [[11.541, 0.714, 13.66], [7.364, 8.244, 1.652], [11.405, 5.923, 2.218], [0.922, 0.709, 5.343], [3.695, 0.194, 0.635], [8.523, 4.984, 8.016], [1.083, 1.139, 9.172], [0.06, 6.801, 9.305], [14.289, 7.791, 2.435], [8.571, 4.182, 11.321], [10.99, 8.966, 3.951], [7.395, 1.631, 9.091], [9.725, 3.742, 0.048], [6.082, 7.37, 6.944], [0.087, 4.079, 3.937]], "Se": [[13.288, 1.32, 6.169], [4.658, 8.217, 10.368], [6.713, 1.497, 2.507], [0.837, 12.769, 13.325], [1.879, 3.902, 7.209], [8.542, 12.695, 10.704], [11.197, 2.301, 3.146], [3.361, 6.217, 4.564], [1.981, 5.888, 1.057], [10.916, 11.781, 6.529], [12.429, 3.685, 8.894], [3.034, 2.608, 2.859], [3.519, 10.723, 0.809], [5.517, 3.753, 6.279], [3.936, 12.933, 4.357], [4.15, 0.424, 7.353], [9.137, 3.329, 3.657], [11.954, 5.826, 12.036], [5.466, 6.475, 13.66], [2.968, 4.204, 14.031], [7.596, 0.588, 5.632], [12.684, 8.927, 13.509], [11.519, 5.415, 5.905], [8.922, 11.58, 2.171], [1.04, 3.737, 11.173], [7.492, 12.961, 6.935], [13.859, 10.246, 10.41], [9.957, 11.065, 0.152], [10.915, 8.939, 0.701], [8.528, 6.35, 10.82], [6.718, 9.408, 10.582], [13.584, 3.746, 0.256], [10.464, 11.504, 9.967], [9.285, 7.432, 12.755], [4.041, 7.939, 3.147], [6.357, 3.225, 0.93], [13.783, 9.227, 5.9], [11.952, 13.299, 9.821], [0.64, 8.221, 10.909], [2.449, 5.386, 12.089], [11.819, 12.663, 4.57], [4.855, 5.192, 9.857], [10.83, 0.308, 8.213], [13.732, 11.174, 2.218], [10.234, 8.429, 7.868], [1.201, 12.187, 7.628], [8.407, 6.862, 4.679], [11.589, 1.791, 11.73], [4.963, 10.815, 7.478], [2.428, 11.152, 4.374], [7.207, 13.415, 13.908], [5.959, 14.316, 12.143], [2.053, 9.388, 13.846], [1.301, 11.727, 9.899], [4.481, 2.881, 10.115], [4.288, 12.744, 11.641], [13.872, 0.465, 2.236], [0.878, 0.761, 12.795], [10.059, 13.38, 3.164], [5.723, 12.187, 2.973], [2.324, 8.346, 7.289], [5.769, 4.664, 2.726], [6.485, 10.137, 12.748]]}}, "structure_relaxed_by_dft": {"cubic_cell_side_angstrom": 14.391, "positions_angstrom": {"Ge": [[2.026, 4.827, 3.143], [9.581, 6.508, 6.71], [2.979, 2.16, 8.457], [0.063, 9.466, 0.867], [13.649, 5.084, 10.539], [11.615, 3.899, 1.335], [0.865, 2.031, 3.51], [5.689, 14.065, 1.399], [5.643, 6.78, 1.682], [4.563, 8.577, 8.02], [2.733, 10.669, 6.718], [10.252, 5.446, 3.971], [8.611, 14.202, 8.85], [6.199, 1.638, 7.249], [13.625, 1.42, 0.063], [11.427, 9.565, 6.101], [6.3, 5.36, 7.872], [13.255, 9.393, 3.676], [3.096, 12.781, 13.939], [7.251, 8.097, 13.797], [0.023, 2.64, 7.905], [10.671, 3.934, 12.375]], "S": [[11.575, 0.754, 13.76], [7.377, 8.245, 1.651], [11.549, 5.962, 2.237], [0.886, 0.676, 5.324], [3.642, 0.226, 0.701], [8.54, 5.032, 8.043], [1.099, 1.147, 9.191], [0.188, 6.802, 9.416], [0.004, 7.883, 2.472], [8.671, 4.218, 11.36], [11.045, 9.068, 3.939], [7.453, 1.696, 9.127], [9.815, 3.844, 0.026], [6.051, 7.353, 6.859], [0.071, 4.076, 4.002]], "Se": [[13.372, 1.336, 6.195], [4.793, 8.189, 10.345], [6.778, 1.48, 2.503], [0.767, 12.825, 13.432], [1.935, 3.874, 7.189], [8.596, 12.808, 10.794], [11.312, 2.316, 3.094], [3.366, 6.238, 4.554], [1.858, 5.947, 1.067], [11.027, 11.867, 6.564], [12.557, 3.727, 8.934], [3.041, 2.698, 2.823], [3.515, 10.814, 0.865], [5.538, 3.729, 6.309], [4.036, 13.019, 4.455], [4.183, 0.374, 7.464], [9.252, 3.34, 3.642], [12.044, 5.888, 12.063], [5.525, 6.448, 13.706], [2.942, 4.253, 14.185], [7.585, 0.519, 5.663], [12.752, 9.006, 13.629], [11.561, 5.46, 5.942], [8.974, 11.667, 2.267], [1.087, 3.732, 11.239], [7.577, 13.026, 7.059], [13.973, 10.261, 10.466], [9.901, 11.046, 0.231], [10.97, 8.966, 0.729], [8.584, 6.372, 10.853], [6.769, 9.515, 10.624], [13.699, 3.765, 0.223], [10.503, 11.618, 10.015], [9.309, 7.49, 12.792], [4.088, 7.939, 3.121], [6.482, 3.232, 0.946], [13.806, 9.223, 5.965], [12.006, 13.385, 9.886], [0.709, 8.255, 11.012], [2.511, 5.352, 12.177], [11.93, 12.754, 4.608], [4.908, 5.218, 9.878], [10.891, 0.346, 8.287], [13.811, 11.258, 2.273], [10.171, 8.512, 7.849], [1.242, 12.237, 7.68], [8.454, 6.856, 4.646], [11.591, 1.768, 11.805], [5.003, 10.818, 7.417], [2.409, 11.336, 4.423], [7.163, 13.471, 13.992], [5.873, 14.374, 12.259], [2.057, 9.495, 13.937], [1.314, 11.757, 9.962], [4.535, 2.885, 10.107], [4.222, 12.768, 11.797], [13.991, 0.468, 2.212], [0.813, 0.723, 12.808], [10.159, 13.463, 3.212], [5.738, 12.254, 2.982], [2.308, 8.402, 7.341], [5.703, 4.64, 2.719], [6.445, 10.149, 12.817]]}}, "run_times": ["melt and quench on a learned NEP in LAMMPS, and an anneal on PET-MAD-S 1.6, 6 runs (100 atoms): 1,130 to 1,175 s each on 4 vCPUs (AMD EPYC).", "r²SCAN+rVV10 relaxation in VASP, 6 runs (100 atoms): 363 to 591 s each on 16 vCPUs (AMD EPYC, Intel Xeon).", "r²SCAN response to a field in VASP, 4 runs (100 atoms): 977 to 5,032 s each on 16 vCPUs (AMD EPYC, Intel Xeon).", "r²SCAN+rVV10 force constants in VASP, 4 runs (100 atoms): 778 to 1,105 s each on 16 vCPUs (AMD EPYC).", "r²SCAN+rVV10 elastic constants in VASP, 6 runs (100 atoms): 932 to 3,143 s each on 16 vCPUs (AMD EPYC, Intel Xeon).", "HSE06 levels in VASP, 4 runs (100 atoms): 205 to 420 s each on 16 vCPUs (AMD EPYC, Intel Xeon).", "r²SCAN optical spectrum in VASP, 4 runs (100 atoms): 517 to 1,220 s each on 16 vCPUs (AMD EPYC)."]}